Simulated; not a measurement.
{"formula": "CaLaMgAg", "space_group": "P4mm", "property": "magnetic ground state among collinear orders", "method": {"name": "r²SCAN", "program": "dft", "known_error": "On metals with no moment on V to Ni or in an f shell in our tests, it told rightly whether a magnet has a net moment or is an antiferromagnet in 4 of 7, gave moments to 7 of 18 that have no magnetic order, and made weak magnets' moments several times too large. Its competing phases and elements may have used any of our builds. Put on one zero, their energies agreed within 0.13 meV per atom in nine of ten, but about one magnetic run in fifty ended in another state."}, "notes": ["The moments are spins alone, and a site's is that within a sphere whose radius is about 0.4 of its atom's shortest bond.", "The polarisation is averaged over about 0.1 eV."], "caution": "Some of these results are doubtful; see the notes after them.", "structure": {"cell": {"a": 3.822, "c": 7.874}, "sites": [["Ca", "1a", 0, 0, 0], ["La", "1a", 0, 0, 0.463], ["Mg", "1b", 0.5, 0.5, 0.7342], ["Ag", "1b", 0.5, 0.5, 0.224]], "relaxed_in": "r²SCAN", "starting_structure": "a calculated one from the Alexandria database"}, "values": {"magnetic_order": "ferromagnetic", "kind_of_order_is_decided_in_this_method": false, "net_moment_μB_per_formula_unit": 0.28, "magnetisation_T": 0.028, "site_moments_μB": {"La": 0.13}, "spin_polarisation_at_fermi_level_percent": 13, "list_of_orders": [{"order": "parallel spins", "energy_meV_per_magnetic_atom": 0}, {"order": "no moments", "energy_meV_per_magnetic_atom": 5.5}]}, "ground_state": {"method": "r²SCAN", "program": "dft", "energy_above_hull_meV_per_atom": 38}, "notes_on_the_results": {"notes": ["By their coarse meshes of k-points, the list's energies can be several meV off.", "The magnetic order is undecided, since a rougher run with opposed spins, which are slight within the atomic spheres, ended near or below parallel spins and wasn't followed up. The values are for the lowest of the other states. DFT often gives a metal weak moments that the real one lacks, so this one's may not be real.", "No state is clearly lower than this one, of those found from six collinear starts. The list's distances and energies, per La, are from rougher runs with fewer k-points, on the structure relaxed from parallel spins. With the two compared states relaxed and with the full k-points, the best other state lies 6.8 meV per La higher. One rougher run, whose opposed spins are slight within the atomic spheres, ended 0.5 meV per La above parallel spins, and isn't counted among the other states. So parallel spins may lead by less or not at all."]}}